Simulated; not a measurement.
{"film": "amorphous In–Ga–Zn oxide (In:Ga:Zn = 1:1:2)", "defect": "one H in an oxygen vacancy", "method": "Plane-wave PAW DFT in VASP 6.6.1, with the potentials In_d, Ga_d_GW, Zn, O and H, at 450 eV, in a periodic amorphous cell of about 72 metal atoms, made self-consistent at the one k-point (¼, ¼, ¼). Each run begins with a rough one in PBEsol, which in a charged cell gives a BRMIX warning, as it starts from neutral atoms. Every run is a single point at a structure that r²SCAN relaxed in our DFT code, in a cell that a learned potential had quenched. A defect's structure is a minimum from a search about one site. It needn't be the lowest there, nor its charge the stable one. The cell has one defect for about 100 O, and a uniform background cancels any charge. Its O are matched to the perfect film's by the least movement, which also names any vacant site, and a distance from the defect is from the nearest of that site and its H. r²SCAN and LAK are meta-GGAs, and HSE06 is a screened hybrid. A quadrupole coupling, as NMR sees it, is C_Q = eQV_zz/h, where V_zz is the largest principal value in size of the electric field gradient at the nucleus, with the atoms at rest and no spin. η is that tensor's asymmetry, from 0 to 1, and near 1 the sign of C_Q means little. Q is 2.85783 for ²H, −25.58 for ¹⁷O, 772 for ¹¹⁵In, 107 for ⁷¹Ga and 122 for ⁶⁷Zn, in mb (Pyykkö, Mol. Phys. 116, 1328, 2018), the last good to 8%. The cores are frozen, so their polarisation is left out. The atoms described are any H, any hydroxyl's O, the nearest metal to any H on metal and, where electrons are trapped, the nearby metal or pair of metals whose spheres gain most s electrons in r²SCAN. Beside an H, those must also match the metals that hold the electrons in our DFT code. If that leaves no O or no metal, the most changed one is added, which is that within 4 Å whose 1s level the defect moves most, up or down. In, Ga and Zn count as bonded to O within 2.65, 2.35 and 2.5 Å, and to H within 2.45, 2.2 and 2.25, and H to O within 1.3.", "film's_making": "The film is modelled by 8 cubic, periodic and stoichiometric cells of 162 atoms, with no surface and no hydrogen of their own. A learned potential cooled each from a melt, at 30 K/ps from 1,900 to 700 K, at no pressure. Most compositions were cooled more slowly, but those like this one then tend to crystallise. r²SCAN relaxed the cells to zero pressure, though a cube keeps a shear stress of about 1 GPa, and aged them: it put a vacancy (neutral, and +2) or a proton at each O, or a hydride beside each metal atom, relaxed, undid that and relaxed again, and kept any form that was over 0.04 eV lower with no O–O or metal–metal bond. A wider search can still find lower ones. A sputtered or ALD film isn't made so, and its structure may differ.", "known_errors": "Against PySCF's r²SCAN with all electrons in 11 small molecules, the gradients at In, Ga and Zn were on average 10 to 12% too small with the usual potentials, and 2 to 4% with semicore ones, which free the next s and p shells. With either they were about 4% too small at O, and 3% too large at H. In four cells of amorphous InGaZnO₄, semicore potentials raised In's by 10%, Ga's by 9% and Zn's by 4%. No value here is corrected for that. In five defects' cells with the usual potentials, a cutoff of 600 eV or four k-points moved an element's in r²SCAN by under 1% on average. No larger cell was tried, and no second code has repeated a film.", "lab_check": "Against seven measured couplings of Zn, Ga and O in crystalline oxides and hydroxides, r²SCAN's median miss was 20%, which misses our bar of 15%, LAK's 20% and HSE06's 18%. r²SCAN's were 20 to 26% too small at three Ga, 43% at the one Zn, and up to 17% too large at three O. With semicore potentials, which we tried afterwards, its median miss was 18%. We found none at In or H, or in a film.", "series": "Quadrupole couplings: single H atoms in oxygen vacancies in amorphous In–Ga–Zn oxide (In:Ga:Zn = 1:1:2)", "cell": {"name": "cell 5, site 81", "atoms_with_no_defect": "In18 Ga18 Zn36 O90", "side_Å": 12.83, "film's_density_g/cm³": 5.67}, "charge": "−1", "hydrogen_is": "H on metal", "metals_about_the_vacant_site_in_the_perfect_film": "InGaZn2", "atoms_within_4_Å_of_the_defect_or_described_below,_by_their_numbers_in_this_cell,_xyz_in_Å": "the vacant site: 0.41 0.24 0.62; H 161: 0.00 0.00 0.00; Zn 38: -0.29 -1.59 0.10; Zn 65: -1.38 0.89 -0.24; In 10: 2.17 0.94 -0.10; Ga 18: 1.03 1.53 2.31; O 85: -0.62 2.30 1.84; O 84: 1.58 1.00 -2.17; O 72: 0.97 -2.54 -0.99; O 137: -0.88 2.66 -1.06; O 93: -0.70 -2.15 2.05; O 143: -2.08 0.42 -2.16; O 91: 1.02 0.11 3.61; O 159: -2.86 0.72 0.93; O 156: -1.95 -2.42 -0.49; O 153: 1.56 3.16 -0.26; O 150: 2.13 -2.44 1.89; Zn 70: -0.78 -1.00 3.60; Ga 28: 0.69 2.62 -2.15; O 77: 3.52 -0.77 -0.59; Zn 42: 2.70 -2.38 0.04; Zn 56: 2.57 -1.05 3.11; Zn 54: -2.99 -1.19 -1.54; In 6: -0.24 3.96 0.51; Zn 53: 0.83 -2.33 -2.94; In 8: -2.55 1.90 2.66", "about_this_form": ["Its H is bonded as at charge +1, and metals nearby trap the two further electrons. Except in Ga-rich films with no In, such forms nearly always lie over their site's form at +1 in HSE06, even with the Fermi level at the conduction edge."], "nuclei": [{"nucleus": "²H of atom 161", "is": "an H on metal", "neighbours_(and_how_many_O_each_metal_has)": "Zn at 1.62 Å (3 O), Zn at 1.66 Å (3 O), In at 2.37 Å (4 O); nearest O at 2.86 and 2.90 Å", "C_Q_MHz": {"r²SCAN": 0.055, "LAK": 0.056, "HSE06": 0.057}, "η": {"r²SCAN": 0.95, "LAK": 0.97, "HSE06": 0.96}}, {"nucleus": "¹⁷O of atom 153", "is": "the most changed O within 4 Å", "neighbours_(and_how_many_O_each_metal_has)": "Zn at 2.03 Å (4 O), In at 2.11 Å (6 O), Ga at 2.15 Å (5 O), In at 2.31 Å (4 O), Zn at 2.45 Å (5 O)", "from_the_defect_Å": 3.26, "in_the_perfect_film": "Ga at 1.90 Å (5 O), Zn at 1.98 Å (4 O), In at 2.24 Å (6 O), In at 2.27 Å (5 O)", "moved_from_there_Å": 1.24, "in_the_perfect_film_in_r²SCAN": {"C_Q_MHz": 2.81, "η": 0.89}, "C_Q_MHz": {"r²SCAN": 2.89, "LAK": 2.81, "HSE06": 3.01}, "η": {"r²SCAN": 0.39, "LAK": 0.44, "HSE06": 0.36}}, {"nucleus": "⁶⁷Zn of atom 38", "is": "the nearest metal to an H on metal", "neighbours": "O at 1.92, 1.94 and 2.07 Å; H at 1.62 Å; nearest metal Zn at 2.73 Å", "from_the_defect_Å": 1.62, "in_the_perfect_film": "O at 1.93, 1.94, 1.97 and 2.05 Å; nearest metal Zn at 2.83 Å", "moved_from_there_Å": 0.22, "in_the_perfect_film_in_r²SCAN": {"C_Q_MHz": 26.4, "η": 0.23}, "C_Q_MHz": {"r²SCAN": 18.3, "LAK": 18.8, "HSE06": 18.9}, "η": {"r²SCAN": 0.14, "LAK": 0.15, "HSE06": 0.17}}, {"nucleus": "⁷¹Ga of atom 18", "is": "a metal with a share of the trapped electrons", "neighbours": "O at 1.87, 1.93 and 2.00 Å; nearest metal In at 2.74 Å", "from_the_defect_Å": 2.22, "in_the_perfect_film": "O at 1.85, 1.89, 1.90, 2.04 and 2.14 Å; nearest metal In at 3.05 Å", "moved_from_there_Å": 0.3, "s_electrons_gained_in_r²SCAN": 0.14, "in_the_perfect_film_in_r²SCAN": {"C_Q_MHz": -19.9, "η": 0.61}, "C_Q_MHz": {"r²SCAN": 27.2, "LAK": 28.3, "HSE06": 27.9}, "η": {"r²SCAN": 0.41, "LAK": 0.48, "HSE06": 0.41}}, {"nucleus": "¹¹⁵In of atom 10", "is": "a metal with a share of the trapped electrons", "neighbours": "O at 2.15, 2.15, 2.22 and 2.31 Å; H at 2.37 Å; nearest metal Ga at 2.74 Å", "from_the_defect_Å": 2.03, "in_the_perfect_film": "O at 2.07, 2.10, 2.12, 2.14 and 2.27 Å; nearest metal Zn at 3.08 Å", "moved_from_there_Å": 0.36, "s_electrons_gained_in_r²SCAN": 0.09, "in_the_perfect_film_in_r²SCAN": {"C_Q_MHz": -181, "η": 0.56}, "C_Q_MHz": {"r²SCAN": -223, "LAK": -237, "HSE06": -241}, "η": {"r²SCAN": 0.2, "LAK": 0.18, "HSE06": 0.2}}], "other_atoms_within_4_Å": {"columns": "the atom (and its neighbours), its distance from the defect in Å, C_Q in MHz in the perfect film in r²SCAN, the same here in r²SCAN, LAK and HSE06, and η here in r²SCAN", "rows": ["Zn 65 (3 O and 1 H, was 4 O) 1.66 22.8 -20.0 -20.1 -20.7 0.88", "O 85 (In2Ga, was In2GaZn) 2.61 3.42 4.26 4.09 4.41 0.38", "O 84 (InGaZn) 2.86 5.70 5.18 4.84 5.42 0.43", "O 72 (Zn4) 2.90 2.72 2.68 2.53 2.78 0.60", "O 137 (In2GaZn) 2.99 2.61 -1.90 -1.91 -1.90 0.29", "O 93 (GaZn3) 3.00 3.51 3.40 3.27 3.51 0.59", "O 143 (InZn3) 3.02 4.01 4.08 3.82 4.25 0.12", "O 91 (InGaZn2) 3.05 -2.45 -1.37 -1.35 -1.43 0.43", "O 159 (InZn2) 3.09 3.78 3.65 3.31 3.82 0.36", "O 156 (Zn4) 3.14 -0.83 -1.22 -1.16 -1.23 0.79", "O 150 (GaZn2) 3.42 4.40 4.49 4.12 4.67 0.29", "Zn 70 (4 O) 3.44 -22.9 -20.9 -21.1 -22.1 0.34", "Ga 28 (5 O, was 4 O) 3.46 10.3 13.0 13.1 13.3 0.43", "O 77 (In3Zn) 3.48 -0.81 1.21 1.10 1.29 0.39", "Zn 42 (4 O) 3.52 17.1 16.0 16.3 16.3 0.61", "Zn 56 (4 O) 3.53 -10.3 12.1 12.3 -12.4 0.99", "Zn 54 (4 O) 3.57 -20.2 -19.7 -20.0 -20.5 0.85", "In 6 (6 O) 3.78 147 -164 -162 -173 0.35", "Zn 53 (4 O) 3.84 24.0 24.7 25.1 25.3 0.58", "In 8 (5 O) 3.97 -174 -161 -158 170 0.99"]}, "run_times": ["r²SCAN ground state, with core levels and field gradients, in VASP, 2 runs (162 atoms): 559 to 719 s each on 16 vCPUs (AMD EPYC).", "LAK ground state, with core levels and field gradients, in VASP (162 atoms): 845 s on 16 vCPUs (AMD EPYC).", "HSE06 ground state, with core levels and field gradients, in VASP (162 atoms): 3,005 s on 16 vCPUs (AMD EPYC)."]}